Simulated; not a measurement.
{"material": "amorphous SiO₂/largely crystalline HfO₂ with an oxide layer of 75% Ga and 25% W", "family": "dipole layers between amorphous silica and largely crystalline hafnia", "design": {"dopant": "W", "codopant": "Ga", "share": 75}, "added_cations_1e14_per_cm2": {"Ga": 5.44, "W": 1.81}, "method": "Learned potentials made this structure. NEP89 quenched the two films, and PET-MAD relaxed them, and then, with every mass set to 25 u, melted the middle of the stack at 5000 K, held it at 3200 K for 4.5 ps, cooled it to 1400 K in 9 ps and then to 100 K, and relaxed it. r²SCAN at 500 eV (PAW, Γ point, dipole correction) then relaxed it for up to 12 steps, towards 0.12 eV/Å. Atoms tagged 0 stayed where the potentials put them, and those tagged 2 moved as one body. The undoped stacks' and crystalline oxides' values were calculated beforehand in the DFT code, with the same PAW files. A threshold shift is the vacuum step of a blank, which is the same stack with a layer of HfO₂, less this stack's.", "check_against_measurements": "This method missed its check: for six elements, differences between mean shifts were 0.32 V off, where 0.25 was allowed and predicting no change gives 0.44. That supports a large change's direction, and not its size. The other quantities are unchecked. No measured shift was compared for Ga. No measured shift was compared for W.", "limits": "There is no silicon channel, gate metal or fixed charge, and the layer was put at the interface by hand. The potentials have no explicit long-range electrostatics. PET-MAD's energies favour large dipoles more than r²SCAN's do, so it probably exaggerates differences between layers. The slab's free faces can set its gap. The melt's height is fixed by an assumed volume for each oxide, which the added thickness mostly repeats.", "note": "This is one small glass. Its step scatters from glass to glass by 0.6 to 1.2 V, depending on the layer, so only the mean of many is a prediction. A state's shares are as the DFT code divides it among the atoms, and another division would give other shares.", "zero_of_the_shifts": "The blank only adds HfO₂ to HfO₂, which should shift nothing, yet its vacuum step lies 0.26 ± 0.05 V from that of the stack with no layer, for an unknown cause. So the zero of these shifts is unsure by about that much, and those from the blank were mostly more negative than the measured ones.", "threshold_shift_of_all_cells_V": {"mean": 0.185, "standard_error": 0.071, "cells": 127, "mean_from_the_stack_with_no_layer": 0.453}, "r2SCAN": {"vacuum_step_hafnia_less_silica_eV": -1.582, "slab_gap_eV": 3.341, "highest_filled_state_shares": {"O": 0.95, "Si": 0.0, "Hf": 0.05, "Ga": 0.0, "W": 0.0}, "lowest_empty_state_shares": {"O": 0.37, "Si": 0.0, "Hf": 0.03, "Ga": 0.04, "W": 0.55}, "threshold_shift_V": -0.041, "largest_force_left_eV_per_angstrom": 0.1, "dopants": {"Ga": {"effective_coordination_number": 4.05, "oxygen_bond_angstrom": 1.85, "share_of_its_oxygens_on_Si": 0.27, "share_of_its_oxygens_on_Hf": 0.64}, "W": {"effective_coordination_number": 4.14, "oxygen_bond_angstrom": 1.814, "share_of_its_oxygens_on_Si": 0.11, "share_of_its_oxygens_on_Hf": 0.44}}, "Si_O_Si_bridges": 42, "oxygens_on_one_Si": 12, "O_O_bonds": 0}, "structure_from_the_learned_potentials": {"cell_angstrom": [10.5, 10.5, 29.0], "elements": "O Si O Si O O O Si Si Si Si O O O O O O O Si O O O O O O O O Si Si O O O Si Si Si Si O O O O O Si O Si Si O O Si O O O Si Si Si O O Si O O O O O O O O O O Si Si O O Si O O O O Hf O Hf O Hf O O O O O O O Hf O O O O Hf O Hf Hf Hf Hf Hf O O O O O O O O Hf Hf O O O O O O O O Hf Hf O O Hf O Hf O O Hf O Hf O Hf O O Hf O Hf O Hf Hf O Hf O O O O O Ga O Ga O O O O O Ga O Ga O Ga Ga W O O W O O", "tags": "11100011011101111000110011011101001011001111000111100000000100000100000112211211111112122112122122112222121111211122211212222222211211212212112211111111111111111111111", "positions_angstrom": [[9.116, 4.391, 12.337], [2.782, 2.412, 12.145], [7.966, 1.558, 10.331], [8.991, 2.382, 6.363], [5.299, 9.043, 7.262], [9.316, 6.219, 5.277], [1.58, 1.581, 12.826], [8.762, 0.541, 11.289], [4.609, 7.704, 7.845], [2.176, 5.305, 11.322], [7.547, 8.212, 12.108], [2.023, 10.023, 10.197], [9.418, 9.768, 7.625], [10.203, 0.34, 10.621], [7.03, 5.379, 9.679], [3.426, 6.368, 11.442], [4.503, 4.957, 9.521], [3.86, 3.095, 8.15], [1.38, 1.75, 6.722], [6.755, 5.609, 5.27], [2.524, 4.018, 12.24], [4.533, 7.794, 9.485], [10.026, 8.776, 5.276], [5.055, 3.831, 6.011], [6.129, 2.896, 9.201], [7.993, 9.579, 11.293], [8.08, 2.36, 7.717], [4.552, 7.515, 11.082], [9.621, 5.729, 11.538], [8.723, 7.041, 12.03], [10.437, 7.407, 7.475], [6.862, 1.686, 13.777], [5.292, 5.45, 5.943], [2.692, 6.386, 6.294], [2.625, 0.83, 9.444], [8.342, 5.941, 8.903], [6.135, 7.522, 11.553], [9.542, 5.569, 9.917], [0.071, 2.704, 6.635], [8.96, 0.892, 5.659], [2.001, 4.693, 9.813], [0.622, 9.53, 10.819], [0.739, 5.936, 11.807], [0.081, 3.669, 15.685], [9.948, 10.167, 6.126], [8.339, 5.241, 7.462], [8.464, 3.611, 5.444], [7.222, 1.755, 8.925], [6.663, 4.13, 14.216], [2.362, 6.152, 16.898], [4.071, 2.083, 13.058], [4.161, 2.634, 6.628], [5.199, 0.071, 7.777], [8.218, 5.172, 5.843], [0.951, 0.298, 6.124], [2.693, 2.35, 5.957], [10.4, 7.28, 5.844], [2.547, 5.174, 7.387], [3.906, 0.121, 8.755], [10.467, 8.433, 9.818], [8.208, 7.57, 8.744], [5.4, 6.366, 7.31], [3.919, 6.022, 5.26], [6.625, 0.3, 8.485], [1.715, 1.569, 8.285], [2.962, 1.943, 10.589], [4.995, 1.237, 6.651], [9.597, 8.398, 8.474], [3.162, 4.442, 8.715], [3.12, 7.67, 7.188], [1.366, 6.71, 5.442], [5.902, 4.275, 10.02], [5.006, 10.05, 14.389], [1.808, 9.728, 23.736], [1.809, 6.23, 23.74], [7.18, 5.783, 16.34], [9.731, 4.623, 19.278], [1.806, 2.727, 23.736], [1.347, 6.809, 18.341], [1.979, 1.722, 16.17], [9.412, 0.83, 19.657], [5.026, 0.633, 17.782], [10.44, 0.623, 17.875], [0.379, 6.018, 20.018], [7.711, 0.21, 19.018], [4.213, 4.48, 21.727], [5.568, 6.276, 20.042], [9.463, 4.486, 21.725], [2.959, 7.979, 23.312], [2.37, 0.666, 19.06], [7.976, 8.068, 17.643], [9.466, 7.978, 21.727], [5.41, 8.034, 18.059], [2.956, 0.978, 23.309], [6.734, 0.981, 21.923], [1.181, 0.869, 14.58], [0.373, 9.728, 22.207], [5.624, 6.23, 22.211], [6.79, 6.457, 18.266], [1.488, 2.17, 17.981], [9.46, 0.984, 21.724], [1.488, 4.48, 21.922], [9.499, 9.732, 23.675], [9.497, 2.732, 23.676], [4.564, 7.446, 14.86], [9.501, 6.23, 23.682], [2.104, 7.237, 14.125], [9.638, 7.511, 15.181], [9.321, 9.103, 16.448], [6.437, 9.815, 17.83], [6.738, 4.481, 21.921], [7.885, 5.087, 19.188], [10.004, 5.923, 17.63], [0.065, 3.502, 17.326], [4.209, 0.979, 21.726], [7.06, 6.229, 23.739], [4.25, 9.731, 23.684], [1.321, 4.361, 15.005], [4.296, 1.122, 19.524], [8.205, 0.98, 23.308], [0.067, 9.807, 20.128], [4.25, 6.227, 23.68], [8.209, 7.979, 23.311], [1.493, 7.979, 21.92], [2.956, 4.477, 23.31], [7.057, 2.732, 23.737], [6.74, 7.978, 21.922], [5.62, 2.731, 22.21], [7.059, 9.728, 23.737], [4.192, 7.865, 19.668], [3.045, 6.095, 19.511], [5.621, 9.729, 22.211], [10.414, 2.675, 19.812], [5.143, 9.762, 20.037], [0.37, 2.73, 22.207], [3.045, 3.128, 18.817], [8.207, 4.48, 23.31], [1.484, 0.979, 21.92], [8.566, 3.007, 13.627], [0.372, 6.231, 22.211], [5.344, 2.773, 20.075], [4.311, 4.522, 19.508], [4.215, 7.985, 21.729], [4.247, 2.729, 23.679], [10.123, 2.282, 14.898], [4.122, 4.73, 15.141], [5.915, 3.928, 11.587], [0.555, 8.25, 13.978], [10.351, 9.862, 14.86], [1.205, 9.774, 18.677], [7.38, 8.798, 13.612], [9.04, 1.316, 12.673], [5.282, 5.07, 17.733], [3.966, 8.677, 12.147], [0.399, 8.524, 17.538], [9.017, 6.036, 16.068], [2.464, 8.471, 18.953], [6.831, 10.401, 14.329], [9.2, 4.433, 15.215], [5.63, 2.909, 13.035], [2.506, 5.74, 15.164], [5.735, 4.463, 15.857], [0.656, 8.979, 12.319], [5.83, 2.851, 16.374], [3.834, 8.752, 13.996], [7.511, 10.196, 16.085], [2.405, 9.71, 14.637]]}, "structure_after_r2SCAN": {"cell_angstrom": [10.5, 10.5, 29.0], "elements": "O Si O Si O O O Si Si Si Si O O O O O O O Si O O O O O O O O Si Si O O O Si Si Si Si O O O O O Si O Si Si O O Si O O O Si Si Si O O Si O O O O O O O O O O Si Si O O Si O O O O Hf O Hf O Hf O O O O O O O Hf O O O O Hf O Hf Hf Hf Hf Hf O O O O O O O O Hf Hf O O O O O O O O Hf Hf O O Hf O Hf O O Hf O Hf O Hf O O Hf O Hf O Hf Hf O Hf O O O O O Ga O Ga O O O O O Ga O Ga O Ga Ga W O O W O O", "tags": "11100011011101111000110011011101001011001111000111100000000100000100000112211211111112122112122122112222121111211122211212222222211211212212112211111111111111111111111", "positions_angstrom": [[9.103, 4.424, 12.234], [2.765, 2.475, 12.081], [7.906, 1.611, 10.34], [8.991, 2.382, 6.363], [5.299, 9.043, 7.262], [9.316, 6.219, 5.277], [1.501, 1.685, 12.677], [8.738, 0.575, 11.244], [4.609, 7.704, 7.845], [2.175, 5.356, 11.294], [7.546, 8.25, 12.057], [2.018, 10.093, 10.214], [9.418, 9.768, 7.625], [10.155, 0.397, 10.517], [7.04, 5.381, 9.688], [3.415, 6.424, 11.429], [4.496, 4.978, 9.508], [3.86, 3.095, 8.15], [1.38, 1.75, 6.722], [6.755, 5.609, 5.27], [2.565, 4.085, 12.208], [4.529, 7.815, 9.475], [10.026, 8.776, 5.276], [5.055, 3.831, 6.011], [6.111, 2.921, 9.143], [7.984, 9.605, 11.223], [8.08, 2.36, 7.717], [4.546, 7.562, 11.071], [9.629, 5.774, 11.487], [8.724, 7.078, 11.981], [10.437, 7.407, 7.475], [6.819, 1.753, 13.669], [5.292, 5.45, 5.943], [2.692, 6.386, 6.294], [2.644, 0.864, 9.434], [8.342, 5.941, 8.903], [6.127, 7.557, 11.534], [9.58, 5.595, 9.871], [0.071, 2.704, 6.635], [8.96, 0.892, 5.659], [1.995, 4.718, 9.801], [0.593, 9.61, 10.77], [0.738, 5.978, 11.785], [0.002, 3.828, 15.519], [9.948, 10.167, 6.126], [8.339, 5.241, 7.462], [8.464, 3.611, 5.444], [7.2, 1.77, 8.911], [6.608, 4.221, 14.095], [2.302, 6.248, 16.772], [4.009, 2.102, 13.036], [4.161, 2.634, 6.628], [5.199, 0.071, 7.777], [8.218, 5.172, 5.843], [0.951, 0.298, 6.124], [2.693, 2.35, 5.957], [10.4, 7.28, 5.844], [2.547, 5.174, 7.387], [3.906, 0.121, 8.755], [10.48, 8.462, 9.807], [8.208, 7.57, 8.744], [5.4, 6.366, 7.31], [3.919, 6.022, 5.26], [6.625, 0.3, 8.485], [1.715, 1.569, 8.285], [3.011, 2.006, 10.538], [4.995, 1.237, 6.651], [9.597, 8.398, 8.474], [3.162, 4.442, 8.715], [3.12, 7.67, 7.188], [1.366, 6.71, 5.442], [5.894, 4.285, 9.984], [5.015, 10.098, 14.319], [1.722, 9.872, 23.525], [1.723, 6.374, 23.529], [7.091, 5.938, 16.147], [9.645, 4.749, 19.06], [1.721, 2.871, 23.525], [1.279, 6.948, 18.188], [1.911, 1.906, 16.004], [9.341, 0.981, 19.452], [4.944, 0.776, 17.582], [10.355, 0.738, 17.659], [0.294, 6.135, 19.823], [7.636, 0.358, 18.847], [4.128, 4.624, 21.516], [5.508, 6.421, 19.842], [9.377, 4.63, 21.514], [2.873, 8.123, 23.101], [2.292, 0.815, 18.867], [7.919, 8.198, 17.487], [9.381, 8.122, 21.516], [5.343, 8.172, 17.858], [2.87, 1.122, 23.098], [6.648, 1.124, 21.712], [1.131, 0.992, 14.444], [0.287, 9.872, 21.996], [5.538, 6.374, 22.0], [6.729, 6.602, 18.08], [1.412, 2.329, 17.81], [9.374, 1.128, 21.513], [1.402, 4.624, 21.711], [9.414, 9.876, 23.464], [9.412, 2.876, 23.465], [4.452, 7.529, 14.834], [9.415, 6.374, 23.471], [2.043, 7.405, 14.056], [9.565, 7.659, 15.056], [9.259, 9.274, 16.34], [6.35, 9.961, 17.674], [6.652, 4.625, 21.71], [7.798, 5.178, 18.962], [9.931, 6.068, 17.442], [-0.02, 3.643, 17.157], [4.124, 1.123, 21.515], [6.974, 6.373, 23.528], [4.164, 9.875, 23.473], [1.209, 4.563, 14.829], [4.214, 1.28, 19.312], [8.119, 1.124, 23.097], [0.0, 9.96, 19.92], [4.164, 6.371, 23.469], [8.124, 8.123, 23.099], [1.407, 8.123, 21.709], [2.87, 4.621, 23.099], [6.971, 2.876, 23.526], [6.654, 8.122, 21.711], [5.534, 2.875, 21.999], [6.973, 9.872, 23.526], [4.129, 8.012, 19.462], [2.976, 6.252, 19.362], [5.535, 9.872, 22.0], [10.375, 2.809, 19.617], [5.085, 9.914, 19.823], [0.285, 2.874, 21.996], [2.976, 3.281, 18.622], [8.122, 4.624, 23.099], [1.399, 1.123, 21.709], [8.5, 3.069, 13.512], [0.287, 6.375, 22.0], [5.272, 2.924, 19.865], [4.232, 4.674, 19.312], [4.129, 8.129, 21.518], [4.161, 2.873, 23.468], [10.077, 2.421, 14.757], [4.041, 4.813, 14.98], [5.894, 3.919, 11.542], [0.47, 8.363, 13.915], [10.312, 9.995, 14.769], [1.147, 9.919, 18.475], [7.383, 8.858, 13.551], [9.025, 1.314, 12.647], [5.196, 5.236, 17.546], [3.956, 8.745, 12.102], [0.346, 8.642, 17.383], [8.93, 6.173, 15.889], [2.415, 8.627, 18.755], [6.824, 10.476, 14.211], [9.096, 4.548, 15.072], [5.552, 2.955, 13.004], [2.465, 5.874, 15.034], [5.66, 4.591, 15.709], [0.604, 9.114, 12.284], [5.772, 2.992, 16.264], [3.78, 8.855, 13.946], [7.476, 10.364, 15.97], [2.408, 9.889, 14.578]]}, "run_times": ["melt and quench of 2 cells with the learned potential PET-MAD, 64 runs (167 atoms): 2,090 to 6,713 s each on 4 vCPUs (AMD EPYC, Intel Xeon).", "r²SCAN relaxation, 127 runs (167 atoms): 114 to 1,337 s each on 16 vCPUs (AMD EPYC, Intel Xeon).", "HSE06 single point, 4 runs (167 atoms): 432 to 1,443 s each on 16 vCPUs (AMD EPYC, Intel Xeon)."]}